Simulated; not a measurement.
{"formula": "Mg2Ga2Sn", "space_group": "P4/mbm", "property": "Bader charges", "method": {"name": "r²SCAN, with Bader's analysis of the density", "program": "our DFT code", "known_error": "In our tests on over 100 crystals, our DFT code's and VASP's mean charges of an element differed by 0.01 e in the median, and by about 0.3 e at most, in perchlorates, where our DFT code's match a calculation with all the electrons."}, "notes": ["A Bader charge is not an oxidation state: in a salt it's usually smaller, and in an alloy it also counts how the atoms share the space.", "Our own script averages the atoms' charges, and gives any maximum of the density on a bond between two like atoms of a non-metal or metalloid to those atoms.", "Electrons between the atoms, as in an electride, count as an atom's unless the density has a maximum there.", "The values leave out spin–orbit coupling.", "The remaining notes are on the crystal's structure and ground state.", "r²SCAN puts grey tin, the reference for Sn, about 0.1 eV per atom too far below white tin, the metal (against the real difference in Mehl et al., arXiv:2010.07168). So a metal's formation energy can be about 0.1 eV too high for each Sn atom, as our fit to measured intermetallics also finds, with a wide scatter. That changes its energy above the hull only where elemental Sn is a competing phase."], "values": {"mean_charges_e": {"Mg": 1.53, "Ga": -1.28, "Sn": -0.51}, "mean_basin_volumes_Å3": {"Mg": 6.9, "Ga": 28.4, "Sn": 31.3}}, "structure": {"cell": {"a": 7.984, "c": 3.198}, "sites": [["Mg", "4g", 0.181, 0.681, 0], ["Ga", "4h", 0.3835, 0.8835, 0.5], ["Sn", "2b", 0, 0, 0.5]], "relaxed_in": "r²SCAN", "starting_structure": "a calculated one from the Alexandria database"}, "ground_state": {"method": "r²SCAN", "program": "our DFT code", "energy_above_hull_meV_per_atom": 116, "magnetic_order": "none"}, "run_times": {"this_property": ["Our DFT code, r²SCAN single point with Bader charges (10 atoms, 396 k-points): 22 s on 4 vCPUs (AMD EPYC)."]}}